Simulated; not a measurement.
{"formula": "Na3Cr2MoO6", "space_group": "C2/m", "property": "relaxed structure and formation energy", "method": {"name": "r²SCAN+U (U = 1 eV on Cr and 2.7 eV on Mo)", "program": "dft", "known_error": "On oxides and halides with a U in our tests, it missed measured formation enthalpies by 0.03 eV per atom and volumes by 1% on average. Its competing phases and elements may have used any of our builds. Put on one zero, their energies agreed within 0.13 meV per atom in nine of ten, but about one magnetic run in fifty ended in another state."}, "notes": ["A learned potential took the relaxation's first steps, and DFT finished it. No distortion of lower symmetry was looked for, except any that an order of spins or orbitals brings, so the crystal may be unstable against one.", "The hull is built from a list of measured and predicted phases of these elements, in the same method. Most of those were relaxed by a learned potential and then loosely by DFT, which in a few left the potential's cell as it was.", "The energies of the metals with a U, and of O₂, F₂ and Cl₂, each have a shift that is fitted to measured formation enthalpies.", "A label such as Na1 counts that element's sites, in the structure's order.", "The formation energy is relative to bcc Na, Cr's fitted energy, Mo's fitted energy and O₂'s fitted energy.", "Our list of phases has no other structure of this formula, so none was compared.", "The gap in r²SCAN+U may be too narrow, but a U on Mo or W can also open a gap in a crystal that is really a metal.", "r²SCAN+U can choose the wrong magnetic order, or give one to a crystal that really has none."], "caution": "Some of these results are doubtful; see the notes after them.", "values": {"formation_energy_eV_per_atom": -2.171, "energy_above_hull_meV_per_atom": 5, "band_gap_eV": 2.81, "gap_is_direct": false, "least_direct_gap_eV": 3.32, "density_g_per_cm3": 4.73, "volume_Å3_per_atom": 10.67, "magnetic_order": "ferrimagnetic", "kind_of_order_is_decided_in_this_method": false, "net_moment_μB_per_formula_unit": 3.0, "dimensions_of_bonding": 3, "is_polar": false, "nearest_neighbours_Å": {"Cr–O": 2.03, "Mo–O": 2.14, "Na–O": 2.3}, "neighbours": {"Na1": "6 O (2 at 2.30 and 4 at 2.40 Å) [NaO₆ octahedron, angles 78 to 102°]", "Na2": "6 O (2 at 2.30, 2 at 2.39 and 2 at 2.40 Å) [NaO₆ octahedron, angles 78 to 102°]", "Cr": "6 O at 2.03 Å [CrO₆ octahedron, angles 83 to 94°]", "Mo": "6 O at 2.14 Å [MoO₆ octahedron, angles 83 to 97°]", "O1": "2 Cr at 2.03 Å, 1 Mo at 2.14 Å and 3 Na (1 at 2.30 and 2 at 2.39 Å)", "O2": "2 Cr at 2.03 Å, 1 Mo at 2.14 Å and 3 Na (1 at 2.30 and 2 at 2.40 Å)"}, "shortest_distances_of_other_pairs_Å": {"Na–Na": 3.04, "Cr–Cr": 3.04, "Cr–Mo": 3.04, "Na–Cr": 3.19, "Na–Mo": 3.19}, "lowest_mixture_of_other_formulas": [{"formula": "NaCrO2", "space_group": "R-3m", "share_of_atoms": 0.667, "formation_energy_eV_per_atom": -2.273, "structure_is_from": "the Materials Project"}, {"formula": "NaMoO2", "space_group": "R-3m", "share_of_atoms": 0.333, "formation_energy_eV_per_atom": -1.982, "structure_is_from": "the Materials Project"}], "energy_above_that_mixture_meV_per_atom": 5}, "structure": {"cell": {"a": 5.265, "b": 9.122, "c": 5.616, "beta": 108.25}, "sites": [["Na", "2a", 0, 0, 0], ["Na", "4g", 0, 0.3336, 0], ["Cr", "4h", 0, 0.1668, 0.5], ["Mo", "2d", 0, 0.5, 0.5], ["O", "4i", 0.2181, 0, 0.7038], ["O", "8j", 0.2426, 0.325, 0.7028]], "relaxed_in": "r²SCAN+U (U = 1 eV on Cr and 2.7 eV on Mo)", "before_relaxation": {"source": "a calculated one from the Alexandria database", "space_group": "C2/m", "cell": {"a": 5.416, "b": 9.383, "c": 5.677, "beta": 108.56}, "sites": [["Na", "2a", 0, 0, 0], ["Na", "4g", 0, 0.3326, 0], ["Cr", "4h", 0, 0.1667, 0.5], ["Mo", "2d", 0, 0.5, 0.5], ["O", "4i", 0.2194, 0, 0.7011], ["O", "8j", 0.2404, 0.3262, 0.6999]]}}, "notes_on_the_results": {"notes": ["Through its 6 O, each Na shares edges with 6 Na, 4 Cr and 2 Mo, and corners with 4 Cr and 2 Mo. Through its 6 O, Cr shares edges with 6 Na, 3 Cr and 3 Mo, and corners with 6 Na. Through its 6 O, Mo shares edges with 6 Na and 6 Cr, and corners with 6 Na.", "The magnetic order is undecided, since the lowest states are too close to rank with confidence.", "The gap depends on the order: in r²SCAN+U and on the same k-points, another state, with opposed spins and no net moment, has a gap that is 0.18 eV wider.", "Occupations of the d shells' natural orbitals, out of 1 for each spin, with U = 1 eV on Cr and 2.7 eV on Mo: Cr, majority 0.99, 0.98 × 2, 0.31 × 2 and minority 0.24 × 2, 0.10 × 2, 0.09; Mo, majority 0.98 × 3, 0.31 × 2 and minority 0.27 × 2, 0.12 × 3.", "The band gap runs from the top of the valence bands at the zone-boundary point k = (0, 1, 0) in the minority spin to the bottom of the conduction bands at a point near k = (0.73, 0, −0.29) in the other. The least direct gap within one spin lies at a point near k = (0.2, 1, 0.33). Here k is in the reciprocal axes of the conventional cell."]}, "run_times": {"relaxation_and_ground_state": ["The learned potential PET-OMat, first guess at the structure, which DFT may not use (12 atoms): 6 s on 4 vCPUs (AMD EPYC).", "r²SCAN+U single point, 15 runs: from 6 s (12 atoms, 45 k-points, light settings) to 25 s (24 atoms, 30 k-points, spin-polarised, light settings) on 4 vCPUs (Intel Xeon), summing to 4.1 min.", "r²SCAN+U single point, 7 runs (spin-polarised): from 4 s (24 atoms, 24 k-points, light settings) to 20 s (12 atoms, 288 k-points) on 16 vCPUs, summing to 82 s.", "r²SCAN+U relaxation, 3 runs (spin-polarised): from 6 s to 16 s (both of those: 12 atoms, 80 k-points, 6 steps) on 16 vCPUs, summing to 28 s.", "r²SCAN+U single point with band energies, 3 runs (12 atoms, 288 k-points, spin-polarised): from 6 s (bands at 32 k-points) to 12 s (bands at 17 k-points) on 16 vCPUs, summing to 27 s.", "Together these used 53 vCPU-minutes."]}}